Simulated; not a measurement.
{"formula": "La2PtCu4Ga3", "space_group": "P-4m2", "property": "electric field gradients and quadrupole couplings", "method": {"name": "r²SCAN", "program": "dft", "known_error": "These runs use's own PAW data, which differ from the ground state's."}, "notes": ["The gradients are for atoms at rest. Vzz is the tensor's principal value of largest size. A coupling is the size of eQVzz/h, for the isotope's tabulated quadrupole moment Q (Stone, IAEA, INDC(NDS)-0833, 2021). A site's number counts its element's sites in the structure's order.", "Spin–orbit coupling is left out, which can move the gradients at and beside Pt. In our tests it moved some heavy elements' by next to nothing, and Bi's in Bi₂Se₃ by over half.", "We haven't compared a gradient at Pt with measurement, so the known error doesn't cover it."], "caution": "Some of these results are doubtful; see the notes after them.", "structure": {"cell": {"a": 4.267, "c": 10.05}, "sites": [["La", "2g", 0, 0.5, 0.2455], ["Pt", "1a", 0, 0, 0], ["Cu", "1c", 0.5, 0.5, 0.5], ["Cu", "1d", 0, 0, 0.5], ["Cu", "2g", 0, 0.5, 0.8635], ["Ga", "1b", 0.5, 0.5, 0], ["Ga", "2g", 0, 0.5, 0.62]], "relaxed_in": "r²SCAN", "starting_structure": "a calculated one from the Alexandria database"}, "values": {"sites": {"La": {"Vzz_1e21_V_per_m2": -2.85, "asymmetry": 0.0, "isotope": "139La", "quadrupole_coupling_size_MHz": 14.2, "highest_NQR_line_MHz": 3.04}, "Pt": {"Vzz_1e21_V_per_m2": 13.4, "asymmetry": 0.0, "Vzz_axis": "along c"}, "Cu1": {"Vzz_1e21_V_per_m2": 0.35, "asymmetry": 0.0, "isotope": "63Cu", "quadrupole_coupling_size_MHz": 1.85, "highest_NQR_line_MHz": 0.924}, "Cu2": {"Vzz_1e21_V_per_m2": 0.18, "asymmetry": 0.0, "isotope": "63Cu", "quadrupole_coupling_size_MHz": 0.949, "highest_NQR_line_MHz": 0.475}, "Cu3": {"Vzz_1e21_V_per_m2": 1.31, "asymmetry": 0.82, "isotope": "63Cu", "quadrupole_coupling_size_MHz": 6.98, "highest_NQR_line_MHz": 3.86}, "Ga1": {"Vzz_1e21_V_per_m2": -5.11, "asymmetry": 0.0, "isotope": "69Ga", "quadrupole_coupling_size_MHz": 21.1, "highest_NQR_line_MHz": 10.6}, "Ga2": {"Vzz_1e21_V_per_m2": 0.44, "asymmetry": 0.14, "isotope": "69Ga", "quadrupole_coupling_size_MHz": 1.83, "highest_NQR_line_MHz": 0.915}}}, "ground_state": {"method": "r²SCAN", "program": "dft", "energy_above_hull_meV_per_atom": 86, "magnetic_order": "none"}, "notes_on_the_results": {"notes": ["By Löwdin's projections in the DFT code, Pt's d orbitals hold 9.11 electrons, and dxy + dx²−y² − (dxz + dyz)/2 − dz² is −0.03, with z along the axis of Vzz. These counts move charge from anions to cations, so they compare only between sites with like neighbours, and to about 0.03 electron. A positive imbalance makes Vzz more positive, but uneven p orbitals, which aren't counted, often outweigh it.", "The gradient at Pt is what is left of large parts that cancel.", "At La, Cu1, Cu2, Cu3, Ga1 and Ga2, a coarser mesh of k-points may change the gradient by up to a quarter, or by 0.04 × 10²¹ V/m² where it is small.", "Where the asymmetry is near 1, Vzz's sign and axis say little."]}, "run_times": {"this_property": ["r²SCAN single point with electric field gradients (10 atoms, 2,250 k-points): 2.0 min on 4 vCPUs (Intel Xeon).", "r²SCAN single point with electric field gradients on a coarser k-mesh as a check (10 atoms, 1,024 k-points): 70 s on 4 vCPUs (Intel Xeon).", "r²SCAN single point (10 atoms, 486 k-points): 70 s on 4 vCPUs (Intel Xeon).", "Together these used 17 vCPU-minutes."]}}